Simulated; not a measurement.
{"formula": "Ba2CuF6", "space_group": "I4/mmm", "property": "a calculation that gave no result", "of": {"calculation": "magnetocrystalline anisotropy", "settings": {"functional": "r2SCAN", "self-consistent": false}}, "method": {"name": "magnetocrystalline anisotropy, for the crystal as relaxed in r²SCAN", "program": "dft"}, "notes": ["The remaining notes are on the crystal's structure and ground state.", "A measured crystal that otherwise matches it is reported with a distortion to a lower symmetry, which the calculated one lacks.", "A real form can lie above another if it is made at high pressure or temperature. DFT can also misrank two forms, as r²SCAN puts rutile above anatase, and hcp Co above bcc.", "r²SCAN can choose the wrong magnetic order, or give one to a crystal that really has none."], "caution": "The crystal's structure or ground state is in some doubt; see the notes after the results.", "structure": {"cell": {"a": 4.181, "c": 15.354}, "sites": [["Ba", "4e", 0, 0, 0.352], ["Cu", "2a", 0, 0, 0], ["F", "4c", 0, 0.5, 0], ["F", "4d", 0, 0.5, 0.25], ["F", "4e", 0, 0, 0.1206]], "relaxed_in": "r²SCAN", "starting_structure": "a calculated one from the Materials Project"}, "ground_state": {"method": "r²SCAN", "program": "dft", "energy_above_hull_meV_per_atom": 12, "magnetic_order": "antiferromagnetic"}, "notes_on_the_results": {"notes": ["The anisotropy is not settled, since second variation couldn't be solved, and self-consistent runs alone aren't made for an order of so low a symmetry. The finest k-mesh has 80 points, with a smearing of 0.05 eV.", "The remaining notes are on the crystal's structure and ground state.", "The crystal lies 12 meV per atom above another structure of this formula, a measured one (COD 7221242) in space group Cmce.", "Without a U, the gap in r²SCAN of a compound with moments on an open d shell can be several times too narrow."]}, "run_times": {"this_calculation": ["r²SCAN single point with force-theorem magnetic anisotropy, stopped by an error (18 atoms, 80 k-points, spin-polarised): 34 s on 16 vCPUs (AMD EPYC).", "r²SCAN single point (18 atoms, 80 k-points, spin-polarised): 17 s on 16 vCPUs (AMD EPYC).", "pymatgen, Ewald sums of magnetic dipoles: 1 s on 4 vCPUs (Intel Xeon).", "Together these used 14 vCPU-minutes."]}}